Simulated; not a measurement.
{"formula": "Na3Cr(PO4)2", "space_group": "C2/m", "property": "altermagnetism and spin splitting", "method": {"name": "r²SCAN+U (U = 1 eV on Cr)", "program": "dft", "known_error": "Its classing of a given order agreed with a second analysis for all 137 antiferromagnets in our tests, so it is as sure as the calculated order and structure."}, "notes": ["These values belong to the calculated collinear order, which may well not be the real one, and another order would have others.", "In the calculated order, spins are opposed in half of the Cr–Cr pairs at 4.98 Å and in all at 5.30 Å. The real crystal's pattern can be another.", "The remaining notes are on the crystal's structure and ground state.", "In our tests on oxides, the gap in r²SCAN with a U missed measured ones by 0.5 eV on average, and was about as often too wide as too narrow.", "r²SCAN+U can choose the wrong magnetic order, or give one to a crystal that really has none."], "values": {"is_altermagnet": false, "largest_spin_moment_within_a_sphere_μB": 2.45}, "structure": {"cell": {"a": 8.423, "b": 5.304, "c": 6.969, "beta": 90.79}, "sites": [["Na", "2a", 0, 0, 0], ["Na", "4i", 0.3064, 0, 0.7751], ["Cr", "2c", 0, 0, 0.5], ["P", "4i", 0.3467, 0, 0.2841], ["O", "4i", 0.2301, 0, 0.451], ["O", "4i", 0.2607, 0, 0.093], ["O", "8j", 0.0436, 0.2624, 0.7032]], "relaxed_in": "r²SCAN+U (U = 1 eV on Cr)", "starting_structure": "a calculated one, made by putting other elements into a structure from the Materials Project or the Crystallography Open Database and relaxing it with the learned potential PET-OMat"}, "ground_state": {"method": "r²SCAN+U", "program": "dft", "energy_above_hull_meV_per_atom": 0, "magnetic_order": "antiferromagnetic"}, "notes_on_the_results": {"notes": ["It isn't an altermagnet, since a translation takes one spin's atoms to the other's, which makes the two spins' bands the same at every k-point. None of the orders that were searched is one."]}}